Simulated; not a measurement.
{"formula": "NaGaCr2O8", "space_group": "C2/m", "property": "Seebeck coefficient against doping and temperature", "of": {"carriers": "holes"}, "method": {"name": "Boltzmann equation at a constant relaxation time, on r²SCAN's bands with spin–orbit coupling", "program": "The DFT code and BoltzTraP2 26.3.1", "known_error": "In our only tests with gaps over 1 eV in r²SCAN, on three oxides and TiCoSb, whose gaps reach 2.2 eV, it fell short of all 14 measured coefficients, typically by a third."}, "notes": ["BoltzTraP2 interpolated the bands from 298 k-points that symmetry leaves distinct, and misses further points near the edges by about 1 meV.", "Each mass is that of one parabolic band with as many holes and the same conductivity or Seebeck coefficient.", "While one sign of carrier conducts, the coefficient depends on how the relaxation time changes with energy, and not on its length. The second set of values has scattering in proportion to the density of states, which in doped crystals missed measurements by more, nearly always falling short, and sometimes had the wrong sign.", "Doping only moves the Fermi level in the static crystal's bands, which is crude at 10²¹ per cm³. Phonon drag and polarons are left out, and whether the crystal can be so doped or so heated isn't calculated.", "The remaining notes are on the crystal's structure and ground state.", "The gap in r²SCAN is typically 20 to 30% too narrow, by our tests."], "caution": "Some of these results are doubtful; see the notes after them.", "structure": {"cell": {"a": 8.435, "b": 5.461, "c": 6.819, "beta": 90.57}, "sites": [["Na", "2a", 0, 0, 0], ["Ga", "2c", 0, 0, 0.5], ["Cr", "4i", 0.3624, 0, 0.7254], ["O", "4i", 0.2295, 0, 0.5501], ["O", "4i", 0.281, 0, 0.934], ["O", "8j", 0.026, 0.2474, 0.294]], "relaxed_in": "r²SCAN", "starting_structure": "a calculated one from the Materials Cloud three-dimensional crystals database, as copied in the data set Massive Atomic Diversity"}, "values": {"net_doping_per_cm3": [1e+18, 1e+19, 1e+20, 1e+21], "seebeck_coefficient_microvolt_per_K": {"300 K": [692, 494, 298, 112], "600 K": [757, 559, 360, 164], "900 K": [791, 592, 394, 196]}, "seebeck_coefficient_with_scattering_by_density_of_states_microvolt_per_K": {"300 K": [639, 442, 253, 97], "600 K": [729, 531, 334, 144], "900 K": [765, 566, 368, 171]}, "seebeck_coefficient_by_axis_microvolt_per_K": {"best conducting": {"300 K": [693, 495, 299, 117], "600 K": [765, 567, 369, 174], "900 K": [802, 603, 405, 208]}, "second": {"300 K": [694, 496, 298, 105], "600 K": [744, 545, 346, 145], "900 K": [768, 569, 371, 169]}, "third": {"300 K": [658, 460, 269, 119], "600 K": [761, 563, 367, 182], "900 K": [836, 639, 442, 256]}}, "conductivity_over_relaxation_time_1e18_per_ohm_m_s": {"300 K": [0.012, 0.12, 1.2, 11], "600 K": [0.011, 0.1, 1.0, 9.9], "900 K": [0.0091, 0.091, 0.91, 8.5]}, "conductivity_over_relaxation_time_by_axis_1e18_per_ohm_m_s": {"best conducting": {"300 K": [0.021, 0.21, 2.1, 20], "600 K": [0.019, 0.19, 1.9, 18], "900 K": [0.017, 0.17, 1.7, 17]}, "second": {"300 K": [0.014, 0.14, 1.4, 13], "600 K": [0.012, 0.12, 1.2, 11], "900 K": [0.0093, 0.093, 0.92, 8.3]}, "third": {"300 K": [0.00084, 0.0084, 0.079, 0.62], "600 K": [0.00066, 0.0066, 0.065, 0.61], "900 K": [0.00064, 0.0064, 0.064, 0.63]}}, "fermi_level_below_the_valence_band_top_eV": {"300 K": [-0.14, -0.08, -0.02, 0.07], "600 K": [-0.34, -0.22, -0.1, 0.04], "900 K": [-0.55, -0.38, -0.2, 0.0]}, "conductivity_mass_in_electron_masses": {"300 K": [2.4, 2.4, 2.4, 2.6], "600 K": [2.7, 2.7, 2.7, 2.9], "900 K": [3.1, 3.1, 3.1, 3.3]}, "seebeck_mass_in_electron_masses": {"300 K": [4.7, 4.7, 4.7, 4.1], "600 K": [3.8, 3.8, 3.8, 3.5], "900 K": [3.3, 3.3, 3.3, 3.1]}, "highest_power_factor_over_relaxation_time_1e10_W_per_m_K2_s": {"300 K": 16, "600 K": 27, "900 K": 33}, "doping_at_that_power_factor_per_cm3": {"300 K": 5e+20, "600 K": 9e+20, "900 K": 1e+21}, "seebeck_coefficient_at_that_power_factor_microvolt_per_K": {"300 K": 165, "600 K": 177, "900 K": 196}, "gap_of_these_bands_eV": 2.49}, "ground_state": {"method": "r²SCAN", "program": "dft", "energy_above_hull_meV_per_atom": 0, "magnetic_order": "none"}, "notes_on_the_results": {"notes": ["The bands have a gap of 2.49 eV, against a gap of 2.49 eV without spin–orbit coupling.", "Within 0.3 eV of their top, the valence bands have maxima at the zone-boundary point k = (0, 0, 0.5) (one valley) and at Γ (one valley, 0.25 eV lower). Here k is in the reciprocal axes of the conventional cell. Valleys with a barrier of under 15 meV between them count as one.", "The values without an axis are for grains of all orientations side by side. In so low a symmetry the axes are the conductivity's principal ones, which are found anew at each doping and temperature. It can conduct under 5% as well along the third as it does at best, so the coefficient there is of little use.", "The highest power factor is sought among the dopings of 10¹⁷ to 10²¹ per cm³ that give the coefficient the carriers' own sign, and leave the Fermi level within 0.5 eV of the gap. At 900 K it is still rising at one of those limits."]}, "run_times": {"this_property": ["r²SCAN+SOC single point with band energies, 2 runs (12 atoms, 60 k-points): 9 s (bands at 72 k-points) and 24 s (bands at 262 k-points) on 16 vCPUs (AMD EPYC).", "BoltzTraP2, band interpolation and Boltzmann transport (12 atoms, 11 bands, 298 irreducible k-points): 5 s on 4 vCPUs (AMD EPYC).", "BoltzTraP2, band interpolation and search for valleys (12 atoms, 11 bands, 298 irreducible k-points): 2 s on 4 vCPUs (AMD EPYC).", "Together these used 9.3 vCPU-minutes."]}}